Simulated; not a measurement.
{"formula": "LaYPd5Si2", "space_group": "P4/mmm", "property": "plasma frequency and Fermi velocity", "method": {"name": "r²SCAN", "program": "The DFT code and BoltzTraP2 26.3.1", "known_error": "In our tests on 28 metals, its plasma frequencies missed the measured ones by 13% in the median and were mostly too high, most of all in the magnets Fe and FeSn, at 1.7 and 2.6 times the measured."}, "notes": ["BoltzTraP2 interpolated the bands from 798 irreducible k-points. The sums over the Fermi surface are at 300 K, without spin–orbit coupling. The plasma frequency is Drude's, unscreened. All electrons are taken to have one mean free path λ, which isn't calculated. Correlations that make electrons heavier are left out."], "structure": {"cell": {"a": 4.205, "c": 9.039}, "sites": [["La", "1a", 0, 0, 0], ["Y", "1b", 0, 0, 0.5], ["Pd", "1c", 0.5, 0.5, 0], ["Pd", "4i", 0, 0.5, 0.2382], ["Si", "2h", 0.5, 0.5, 0.371]], "relaxed_in": "r²SCAN", "starting_structure": "a calculated one from the Alexandria database"}, "values": {"plasma_frequency_eV": 3.37, "rms_fermi_velocity_1e5_m_per_s": 4.8, "resistivity_times_mean_free_path_1e-16_ohm_m2": 22.4, "lowest_plasma_frequency_eV": 3.19, "highest_plasma_frequency_eV": 3.45, "resistivity_times_mean_free_path_along_best_axis_1e-16_ohm_m2": 20.8, "resistivity_times_mean_free_path_along_worst_axis_1e-16_ohm_m2": 26.3}, "ground_state": {"method": "r²SCAN", "program": "dft", "energy_above_hull_meV_per_atom": 37, "magnetic_order": "none"}, "notes_on_the_results": {"notes": ["The plasma frequency is 3.45 eV in the ab plane and 3.19 along c, with a root mean square of 3.37. On their own k-mesh, these sums have 0.33 states per eV and atom at the Fermi level.", "The resistivity times λ is 20.8 × 10⁻¹⁶ Ω m² in the ab plane and 26.3 along c, with a harmonic mean of 22.4."]}, "run_times": {"this_property": ["r²SCAN single point with band energies, 2 runs (9 atoms, 294 k-points): 14 s (bands at 60 k-points) and 22 s (bands at 126 k-points) on 4 vCPUs (AMD EPYC).", "r²SCAN single point with band energies, 5 runs (9 atoms, 294 k-points): from 10 s (bands at 312 k-points) to 16 s (bands at 798 k-points) on 16 vCPUs (AMD EPYC), summing to 65 s.", "BoltzTraP2, band interpolation and Boltzmann transport, 4 runs (9 atoms, 5 bands): from 5 s (60 irreducible k-points) to 11 s (798 irreducible k-points) on 4 vCPUs (AMD EPYC), summing to 29 s.", "Together these used 22 vCPU-minutes."]}}